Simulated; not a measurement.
{"formula": "Eu2MgH6", "space_group": "P-3m1", "property": "band gap and magnetic moments under pressure", "method": {"name": "r²SCAN, from cells of slightly less and more volume with the shape and atoms relaxed, at 0 K", "program": "dft", "known_error": "In our tests of r²SCAN on nine mostly stiff crystals without moments, the gap's dE/d ln V was on average 1.0 eV from the measured one and its dE/dP 7 meV per GPa, though a soft crystal's error per GPa can be many times that, and those tests say nothing of a magnet's slopes."}, "notes": ["The remaining notes are on the crystal's structure and ground state.", "r²SCAN can make the volume of a compound of divalent Eu 5% too small.", "r²SCAN puts europium's filled 4f states too high, so the real gap may be much wider than r²SCAN's.", "r²SCAN can choose the wrong magnetic order, or give one to a crystal that really has none."], "caution": "Some of these results are doubtful; see the notes after them.", "values": {"gap_slope_with_pressure_meV_per_GPa": -16.7, "gap_slope_with_log_volume_eV": 0.87, "least_direct_gap_slope_with_log_volume_eV": 2.61, "log_moment_slope_with_log_volume": 0.0, "hydrostatic_bulk_modulus_GPa": 52.0}, "structure": {"cell": {"a": 5.382, "c": 4.068}, "sites": [["Eu", "2d", "1/3", "2/3", 0.2612], ["Mg", "1a", 0, 0, 0], ["H", "6i", 0.1797, 0.8203, 0.7627]], "relaxed_in": "r²SCAN", "starting_structure": "a calculated one from the Materials Project"}, "ground_state": {"method": "r²SCAN", "program": "dft", "energy_above_hull_meV_per_atom": 7, "band_gap_eV": 0.44, "magnetic_order": "ferromagnetic"}, "notes_on_the_results": {"notes": ["With 2% less and more volume (steps of 0.02 in ln V), and the shape and atoms relaxed, in the same magnetic order, the pressure changes by +1.08 and −1.00 GPa, which is a bulk modulus of 52.0 GPa. Each 1% of volume changes a by 0.35% and c by 0.31%.", "The r²SCAN gap changes by −17 meV when squeezed and by +18 meV when stretched, so dE/d ln V is 0.87 eV and dE/dP is −16.7 meV per GPa.", "The least direct gap changes by −52 meV when squeezed and by +52 meV when stretched, so its dE/d ln V is 2.61 eV and its dE/dP is −50.3 meV per GPa.", "The integral of the spin density's size, which is 1.59 μB per atom, changes by −0.01% when squeezed and by +0.01% when stretched, so d ln m/d ln V is 0.00. The net moment doesn't change.", "A slope of under 1 eV in the volume is within the method's error, so even its sign is unsure."]}, "run_times": {"this_property": ["r²SCAN relaxation in a fixed cell, 5 runs (9 atoms, 432 k-points, spin-polarised): from 8 s (1 step) to 13 s (4 steps) on 16 vCPUs (AMD EPYC), summing to 54 s.", "r²SCAN single point with band energies, 3 runs (9 atoms, 432 k-points, spin-polarised): from 16 s (bands at 58 k-points) to 18 s (bands at 55 k-points) on 4 vCPUs (AMD EPYC), summing to 52 s.", "Together these used 18 vCPU-minutes."]}}